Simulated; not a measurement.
{"formula": "Ti2CoNi", "space_group": "P4/mmm", "property": "altermagnetism and spin splitting", "method": {"name": "r²SCAN", "program": "dft", "known_error": "Its classing of a given order agreed with a second analysis for all 137 antiferromagnets in our tests, so it is as sure as the calculated order and structure."}, "notes": ["The remaining notes are on the crystal's structure and ground state.", "r²SCAN puts the magnetic metals Cr, Fe and Co too low in energy beside many of their compounds, so one that has been made can seem unstable, most of all where that element is among its competing phases.", "r²SCAN can give a metal moments that are too large, or that the real one lacks, and can choose the wrong order."], "caution": "The crystal's structure or ground state is in some doubt; see the notes after the results.", "structure": {"cell": {"a": 4.238, "c": 2.977}, "sites": [["Ti", "2e", 0, 0.5, 0.5], ["Co", "1a", 0, 0, 0], ["Ni", "1c", 0.5, 0.5, 0]], "relaxed_in": "r²SCAN", "starting_structure": "a calculated one from the Alexandria database"}, "values": {"is_altermagnet": false, "largest_spin_moment_within_a_sphere_μB": 1.49}, "ground_state": {"method": "r²SCAN", "program": "dft", "energy_above_hull_meV_per_atom": 47, "magnetic_order": "antiferromagnetic"}, "notes_on_the_results": {"notes": ["In the calculated order, spins are parallel out to 2.98 Å, and opposed in half of the Co–Co pairs at 4.24 Å and in half at 5.18 Å. The real crystal's pattern can be another.", "It isn't an altermagnet, since a translation takes one spin's atoms to the other's, which makes the two spins' bands the same at every k-point. None of the orders that were searched is one.", "The remaining notes are on the crystal's structure and ground state.", "Another structure of this formula, one from the Materials Project in space group P4/mmm too but with its atoms arranged differently, lies 8 meV per atom below the crystal."]}}